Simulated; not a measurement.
{"formula": "Ti2PtAl", "space_group": "P4/mmm", "property": "relaxed structure and formation energy", "method": {"name": "r²SCAN", "program": "dft", "known_error": "On alloys and other crystals with few anions or none in our tests, it missed measured formation enthalpies by 0.05 eV per atom and volumes by 1.5% on average. Its competing phases and elements may have used any of our builds. Put on one zero, their energies agreed within 0.13 meV per atom in nine of ten, but about one magnetic run in fifty ended in another state."}, "notes": ["A learned potential took the relaxation's first steps, and DFT finished it. No distortion of lower symmetry was looked for, except any that an order of spins or orbitals brings, so the crystal may be unstable against one.", "The values with spin–orbit coupling rest on a further run, with no atom moved and the spins started along c. All the others leave it out.", "The hull is built from a list of measured and predicted phases of these elements, in the same method. Most of those were relaxed by a learned potential and then loosely by DFT, which in a few left the potential's cell as it was.", "In our tests the cohesive energies of 22 transition metals missed by 0.4 eV per atom on average, and a compound carries its elements' errors in proportion.", "The states at the Fermi level are averaged over about 0.1 eV.", "The formation energy is relative to ω-Ti (lower in r²SCAN than its usual form), fcc Pt and fcc Al.", "Our list of phases has no other structure of this formula, so none was compared.", "r²SCAN can give a metal moments that are too large, or that the real one lacks, and can choose the wrong order."], "values": {"formation_energy_eV_per_atom": -0.794, "energy_above_hull_meV_per_atom": 10, "cohesive_energy_eV_per_atom": 5.45, "band_gap_eV": 0.0, "states_at_fermi_level_per_eV_per_atom": 0.55, "unenhanced_sommerfeld_coefficient_mJ_per_K2_per_mol_of_atoms": 1.3, "density_g_per_cm3": 8.46, "volume_Å3_per_atom": 15.59, "magnetic_order": "antiferromagnetic", "kind_of_order_is_decided_in_this_method": true, "net_moment_μB_per_formula_unit": 0.0, "formation_energy_with_spin_orbit_eV_per_atom": -0.796, "band_gap_with_spin_orbit_eV": 0.0, "states_at_fermi_level_with_spin_orbit_per_eV_per_atom": 0.56, "dimensions_of_bonding": 3, "is_polar": false, "nearest_neighbours_Å": {"Pt–Al": 2.75, "Ti–Ti": 2.75}, "neighbours": {"Ti": "4 Ti at 2.75 Å, 4 Pt at 2.84 Å and 4 Al at 2.84 Å [cuboctahedron]", "Pt": "4 Al at 2.75 Å and 8 Ti at 2.84 Å [cuboctahedron]", "Al": "4 Pt at 2.75 Å and 8 Ti at 2.84 Å [cuboctahedron]"}, "shortest_distances_of_other_pairs_Å": {"Pt–Pt": 3.88, "Al–Al": 3.88}, "lowest_mixture_of_other_formulas": [{"formula": "Ti3Pt", "space_group": "Pm-3n", "share_of_atoms": 0.4, "formation_energy_eV_per_atom": -0.694, "structure_is_from": "the Materials Project"}, {"formula": "Ti2PtAl3", "space_group": "P6_3/mmc", "share_of_atoms": 0.3, "formation_energy_eV_per_atom": -0.762, "structure_is_from": "Alexandria"}, {"formula": "TiPtAl", "space_group": "P-62c", "share_of_atoms": 0.3, "formation_energy_eV_per_atom": -0.994, "structure_is_by_analogy": true}], "energy_above_that_mixture_meV_per_atom": 10}, "structure": {"cell": {"a": 3.882, "c": 4.138}, "sites": [["Ti", "2e", 0, 0.5, 0.5], ["Pt", "1a", 0, 0, 0], ["Al", "1c", 0.5, 0.5, 0]], "relaxed_in": "r²SCAN", "before_relaxation": {"source": "a calculated one from the Alexandria database", "space_group": "P4/mmm", "cell": {"a": 3.866, "c": 4.177}, "sites": [["Ti", "2e", 0, 0.5, 0.5], ["Pt", "1a", 0, 0, 0], ["Al", "1c", 0.5, 0.5, 0]]}}, "run_times": {"relaxation_and_ground_state": ["The learned potential PET-MAD, first guess at the structure, which DFT may not use (4 atoms): 9 s on 4 vCPUs (Intel Xeon).", "r²SCAN single point, 13 runs: from 5 s (4 atoms, 490 k-points, light settings) to 28 s (16 atoms, 160 k-points, spin-polarised, light settings) on 4 vCPUs (AMD EPYC), summing to 2.7 min.", "r²SCAN single point, 5 runs (spin-polarised): from 9 s (16 atoms, 196 k-points, light settings) to 48 s (16 atoms, 864 k-points) on 16 vCPUs (AMD EPYC), summing to 2.1 min.", "r²SCAN relaxation (4 atoms, 588 k-points, spin-polarised, 5 steps): 17 s on 4 vCPUs (AMD EPYC).", "r²SCAN relaxation, 4 runs (spin-polarised, 5 steps): from 13 s (4 atoms, 3,456 k-points) to 27 s (16 atoms, 168 k-points) on 16 vCPUs (AMD EPYC), summing to 73 s.", "r²SCAN single point, 2 runs (spin-polarised, light settings): 22 s (8 atoms, 294 k-points) and 31 s (4 atoms, 490 k-points) on 4 vCPUs (AMD EPYC).", "r²SCAN single point with band energies (8 atoms, 1,728 k-points, bands at 178 k-points, spin-polarised): 25 s on 16 vCPUs (AMD EPYC).", "r²SCAN single point with density of states (8 atoms, 144 k-points, 1,152-point k-mesh for the density of states, spin-polarised): 11 s on 16 vCPUs (AMD EPYC).", "r²SCAN+SOC single point with density of states (8 atoms, 144 k-points, 1,152-point k-mesh for the density of states): 20 s on 16 vCPUs (AMD EPYC).", "Together these used 83 vCPU-minutes."]}}